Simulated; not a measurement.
{"material": "amorphous SiO₂/largely crystalline HfO₂ with an oxide layer of 50% Tb and 50% Ti", "family": "dipole layers between amorphous silica and largely crystalline hafnia", "design": {"dopant": "Tb", "codopant": "Ti", "share": 50}, "added_cations_1e14_per_cm2": {"Tb": 3.63, "Ti": 3.63}, "method": "Learned potentials made this structure. NEP89 quenched the two films, and PET-MAD relaxed them, and then, with every mass set to 25 u, melted the middle of the stack at 5000 K, held it at 3200 K for 4.5 ps, cooled it to 1400 K in 9 ps and then to 100 K, and relaxed it. r²SCAN in our DFT code at 500 eV (PAW, Γ point, dipole correction) then relaxed it for up to 12 steps, towards 0.12 eV/Å. Atoms tagged 0 stayed where the potentials put them, and those tagged 2 moved as one body. The undoped stacks' and crystalline oxides' values were calculated beforehand in our DFT code, with the same PAW files. A threshold shift is the vacuum step of a blank, which is the same stack with a layer of HfO₂, less this stack's. The learned potential is poor for open 4f shells, so it melted Y in place of Tb, and only the DFT relaxation tells the two apart. There Tb is trivalent, with its 4f electrons held in the core, so their levels are left out of the gap.", "check_against_measurements": "This method missed its check: for six elements, differences between mean shifts were 0.32 V off, where 0.25 was allowed and predicting no change gives 0.44. That supports a large change's direction, and not its size. The other quantities are unchecked. No measured shift was compared for Tb. Measured with Ti alone, in other stacks: about +0.25 V for 1 nm of its oxide (Maeng et al., Applied Physics Letters 96, 082905, 2010).", "limits": "There is no silicon channel, gate metal or fixed charge, and the layer was put at the interface by hand. The potentials have no explicit long-range electrostatics. PET-MAD's energies favour large dipoles more than r²SCAN's do, so it probably exaggerates differences between layers. The slab's free faces can set its gap. The melt's height is fixed by an assumed volume for each oxide, which the added thickness mostly repeats.", "note": "This is one small glass. Its step scatters from glass to glass by 0.6 to 1.2 V, depending on the layer, so only the mean of many is a prediction. A state's shares are as our DFT code divides it among the atoms, and another division would give other shares.", "caution": "Some of these results are doubtful; see the notes after them.", "zero_of_the_shifts": "The blank only adds HfO₂ to HfO₂, which should shift nothing, yet its vacuum step lies 0.26 ± 0.05 V from that of the stack with no layer, for an unknown cause. So the zero of these shifts is unsure by about that much, and those from the blank were mostly more negative than the measured ones. This layer's mean shift is negative from the blank and positive from the stack with no layer, so the calculation doesn't show which way it moves a threshold.", "threshold_shift_of_all_cells_V": {"mean": -0.234, "standard_error": 0.068, "cells": 128, "mean_from_the_stack_with_no_layer": 0.031}, "r2SCAN": {"vacuum_step_hafnia_less_silica_eV": -1.258, "slab_gap_eV": 3.795, "highest_filled_state_shares": {"O": 0.94, "Si": 0.01, "Hf": 0.02, "Ti": 0.0, "Tb": 0.03}, "lowest_empty_state_shares": {"O": 0.22, "Si": 0.0, "Hf": 0.03, "Ti": 0.74, "Tb": 0.01}, "threshold_shift_V": 0.51, "largest_force_left_eV_per_angstrom": 0.07, "dopants": {"Tb": {"effective_coordination_number": 5.11, "oxygen_bond_angstrom": 2.248, "share_of_its_oxygens_on_Si": 0.26, "share_of_its_oxygens_on_Hf": 0.79}, "Ti": {"effective_coordination_number": 4.45, "oxygen_bond_angstrom": 1.868, "share_of_its_oxygens_on_Si": 0.06, "share_of_its_oxygens_on_Hf": 0.75}}, "Si_O_Si_bridges": 44, "oxygens_on_one_Si": 8, "O_O_bonds": 0}, "structure_from_the_learned_potentials": {"cell_angstrom": [10.5, 10.5, 29.0], "elements": "O Si Si O Si Si O O O O O O O O Si Si O Si O O Si O Si O O O O O O O O O Si Si Si Si O Si O O O O O O O O O Si Si Si O O Si O Si Si Si O O Si O Si O O O O O O O O Si O O O O Hf O Hf Hf O O Hf O O Hf O O O O O O O O O Hf O O O O Hf Hf O Hf Hf Hf O O Hf O Hf O O Hf Hf Hf O Hf O Hf Hf O Hf O O O O O O O O O O O O Hf O O Hf O O Hf Hf O O O O O Ti Ti O Tb O O O Ti O O Ti O Tb O Tb Tb O O O", "tags": "0011110101001001111010101000011110000011100111111000010001011110000010012121122121112112222211121212122112222122222112121111111221211112222112121111111111111111111111", "positions_angstrom": [[3.792, 8.636, 7.673], [7.759, 6.128, 5.94], [9.924, 1.189, 9.532], [0.953, 4.691, 19.672], [0.309, 8.682, 9.026], [2.42, 9.585, 11.07], [2.529, 9.743, 5.744], [3.939, 5.275, 9.884], [0.84, 8.974, 7.548], [9.857, 7.357, 9.048], [9.82, 1.981, 8.076], [0.315, 0.647, 6.056], [1.664, 8.614, 9.946], [5.934, 2.507, 5.65], [5.158, 8.145, 8.415], [6.451, 2.483, 14.101], [3.812, 1.17, 16.364], [3.12, 1.391, 9.006], [7.327, 3.473, 15.02], [5.305, 6.587, 8.032], [1.485, 3.211, 10.415], [7.894, 6.068, 7.551], [4.6, 4.687, 13.912], [7.062, 10.428, 5.604], [6.498, 2.626, 10.125], [6.581, 5.103, 5.492], [7.075, 1.338, 7.802], [5.059, 8.904, 5.367], [7.426, 7.683, 5.531], [5.34, 8.189, 9.991], [3.899, 9.23, 11.711], [5.962, 0.15, 10.239], [9.508, 4.873, 11.069], [0.003, 4.905, 6.079], [1.467, 10.311, 6.829], [2.9, 5.617, 5.873], [6.392, 8.9, 7.672], [5.436, 4.038, 5.958], [4.298, 5.419, 12.492], [5.907, 5.524, 14.344], [8.622, 1.347, 10.503], [0.161, 3.307, 5.926], [8.515, 2.015, 5.753], [8.625, 3.684, 11.763], [0.61, 4.717, 16.096], [0.608, 1.832, 10.463], [2.606, 2.91, 9.268], [7.696, 2.457, 11.234], [6.086, 1.359, 9.121], [7.073, 1.446, 6.184], [10.377, 5.223, 7.678], [4.625, 1.343, 8.382], [3.629, 8.592, 6.038], [8.524, 5.221, 9.828], [6.535, 8.962, 6.033], [9.963, 1.967, 6.456], [4.356, 5.309, 8.297], [2.146, 6.494, 11.65], [9.2, 5.596, 5.358], [3.168, 5.292, 11.335], [2.894, 0.477, 10.33], [5.429, 9.36, 11.106], [10.033, 10.074, 9.431], [1.372, 5.433, 5.405], [4.016, 4.548, 5.286], [2.956, 5.472, 7.499], [5.168, 4.098, 7.573], [2.117, 0.875, 7.903], [2.425, 3.831, 11.594], [3.246, 7.139, 5.466], [9.157, 5.873, 8.531], [6.796, 9.076, 15.131], [4.33, 7.393, 23.714], [4.633, 3.507, 19.938], [0.833, 10.207, 23.669], [6.235, 10.352, 19.596], [5.809, 1.095, 17.979], [0.832, 3.587, 22.179], [4.333, 8.839, 22.192], [6.292, 1.07, 14.841], [6.085, 5.002, 21.697], [2.184, 6.295, 19.793], [2.639, 3.486, 17.517], [4.114, 9.309, 15.252], [4.332, 3.586, 22.181], [0.332, 4.334, 10.281], [1.429, 0.138, 17.718], [6.084, 10.252, 21.707], [0.832, 4.952, 23.654], [7.83, 10.206, 23.668], [7.834, 4.954, 23.654], [2.583, 5.001, 21.698], [2.533, 6.332, 17.78], [7.726, 4.174, 20.079], [2.469, 9.994, 19.477], [7.83, 2.149, 23.71], [6.852, 6.496, 18.345], [7.83, 7.393, 23.712], [5.412, 6.89, 16.228], [6.081, 6.249, 23.284], [8.361, 8.188, 18.264], [4.33, 2.147, 23.712], [0.832, 8.84, 22.194], [1.284, 2.138, 18.432], [6.787, 5.376, 16.304], [2.583, 2.472, 21.897], [9.582, 7.726, 21.902], [7.832, 8.84, 22.193], [9.581, 10.252, 21.712], [5.931, 5.008, 19.572], [6.081, 7.726, 21.901], [2.582, 10.253, 21.71], [9.581, 6.247, 23.284], [9.58, 1.005, 23.293], [2.582, 6.248, 23.284], [0.901, 0.814, 20.034], [9.396, 4.761, 19.155], [0.832, 2.149, 23.708], [9.352, 0.848, 19.862], [6.082, 1.001, 23.291], [9.507, 6.744, 18.898], [5.596, 10.358, 16.267], [1.107, 10.004, 15.326], [4.421, 9.276, 20.045], [9.921, 2.666, 19.106], [4.249, 6.27, 19.786], [9.374, 8.424, 13.543], [9.581, 2.474, 21.898], [4.336, 10.205, 23.666], [9.223, 10.264, 18.206], [4.333, 4.952, 23.654], [3.182, 1.433, 19.152], [6.404, 9.153, 17.846], [0.256, 1.953, 16.713], [0.684, 7.503, 12.59], [9.583, 5.001, 21.696], [6.08, 2.473, 21.898], [7.831, 3.588, 22.179], [2.583, 7.727, 21.902], [8.494, 4.395, 17.376], [4.43, 2.562, 18.086], [2.582, 1.003, 23.292], [7.481, 1.293, 20.097], [0.832, 7.393, 23.713], [0.836, 6.981, 14.459], [7.183, 1.872, 12.692], [8.41, 6.214, 15.409], [2.269, 4.998, 16.468], [10.236, 0.076, 16.42], [3.422, 9.287, 17.705], [5.358, 7.784, 14.218], [9.84, 6.094, 12.017], [7.78, 9.022, 20.054], [1.377, 9.41, 12.279], [2.698, 10.204, 16.223], [9.491, 8.575, 16.505], [9.083, 0.816, 15.218], [9.66, 7.452, 15.076], [1.425, 8.25, 19.892], [9.424, 3.33, 15.775], [5.032, 3.134, 13.693], [4.713, 7.593, 18.077], [7.924, 10.146, 13.699], [5.588, 4.229, 17.605], [3.388, 4.855, 14.974], [6.354, 9.063, 12.384]]}, "structure_after_r2SCAN": {"cell_angstrom": [10.5, 10.5, 29.0], "elements": "O Si Si O Si Si O O O O O O O O Si Si O Si O O Si O Si O O O O O O O O O Si Si Si Si O Si O O O O O O O O O Si Si Si O O Si O Si Si Si O O Si O Si O O O O O O O O Si O O O O Hf O Hf Hf O O Hf O O Hf O O O O O O O O O Hf O O O O Hf Hf O Hf Hf Hf O O Hf O Hf O O Hf Hf Hf O Hf O Hf Hf O Hf O O O O O O O O O O O O Hf O O Hf O O Hf Hf O O O O O Ti Ti O Tb O O O Ti O O Ti O Tb O Tb Tb O O O", "tags": "0011110101001001111010101000011110000011100111111000010001011110000010012121122121112112222211121212122112222122222112121111111221211112222112121111111111111111111111", "positions_angstrom": [[3.792, 8.636, 7.673], [7.759, 6.128, 5.94], [9.954, 1.168, 9.514], [1.266, 4.382, 19.508], [0.338, 8.663, 9.03], [2.47, 9.576, 11.059], [2.529, 9.743, 5.744], [3.988, 5.197, 9.874], [0.84, 8.974, 7.548], [9.872, 7.35, 9.05], [9.82, 1.981, 8.076], [0.315, 0.647, 6.056], [1.698, 8.582, 9.945], [5.934, 2.507, 5.65], [5.158, 8.145, 8.415], [6.608, 2.259, 14.086], [4.073, 0.929, 16.247], [3.124, 1.387, 9.0], [7.517, 3.234, 14.986], [5.305, 6.587, 8.032], [1.493, 3.187, 10.39], [7.894, 6.068, 7.551], [4.808, 4.482, 13.844], [7.062, 10.428, 5.604], [6.505, 2.603, 10.14], [6.581, 5.103, 5.492], [7.075, 1.338, 7.802], [5.059, 8.904, 5.367], [7.426, 7.683, 5.531], [5.351, 8.166, 9.983], [3.954, 9.254, 11.689], [5.991, 0.124, 10.21], [9.537, 4.829, 11.043], [0.003, 4.905, 6.079], [1.467, 10.311, 6.829], [2.9, 5.617, 5.873], [6.392, 8.9, 7.672], [5.436, 4.038, 5.958], [4.44, 5.209, 12.44], [6.156, 5.273, 14.213], [8.633, 1.312, 10.438], [0.161, 3.307, 5.926], [8.515, 2.015, 5.753], [8.663, 3.632, 11.729], [0.887, 4.49, 16.008], [0.625, 1.806, 10.462], [2.609, 2.906, 9.241], [7.735, 2.404, 11.208], [6.089, 1.35, 9.12], [7.073, 1.446, 6.184], [10.377, 5.223, 7.678], [4.625, 1.343, 8.382], [3.629, 8.592, 6.038], [8.534, 5.227, 9.834], [6.535, 8.962, 6.033], [9.963, 1.967, 6.456], [4.356, 5.309, 8.297], [2.319, 6.452, 11.641], [9.2, 5.596, 5.358], [3.256, 5.192, 11.335], [2.899, 0.475, 10.317], [5.48, 9.338, 11.093], [10.074, 10.055, 9.44], [1.372, 5.433, 5.405], [4.016, 4.548, 5.286], [2.956, 5.472, 7.499], [5.168, 4.098, 7.573], [2.117, 0.875, 7.903], [2.425, 3.778, 11.586], [3.246, 7.139, 5.466], [9.157, 5.873, 8.531], [7.052, 8.839, 15.034], [4.625, 7.008, 23.598], [4.94, 3.167, 19.829], [1.128, 9.822, 23.553], [6.533, 10.025, 19.494], [6.072, 0.787, 17.902], [1.127, 3.202, 22.063], [4.628, 8.454, 22.076], [6.493, 0.831, 14.798], [6.379, 4.617, 21.581], [2.497, 5.975, 19.713], [2.921, 3.191, 17.413], [4.354, 9.049, 15.12], [4.626, 3.201, 22.065], [0.341, 4.297, 10.217], [1.716, -0.149, 17.6], [6.379, 9.867, 21.591], [1.126, 4.568, 23.538], [8.125, 9.821, 23.552], [8.129, 4.569, 23.538], [2.877, 4.616, 21.582], [2.847, 6.075, 17.708], [8.012, 3.839, 19.964], [2.775, 9.701, 19.356], [8.124, 1.764, 23.594], [7.12, 6.194, 18.25], [8.124, 7.008, 23.597], [5.708, 6.638, 16.115], [6.376, 5.864, 23.168], [8.633, 7.867, 18.161], [4.625, 1.762, 23.596], [1.127, 8.456, 22.078], [1.564, 1.865, 18.358], [7.045, 5.097, 16.202], [2.878, 2.087, 21.781], [9.877, 7.341, 21.786], [8.127, 8.455, 22.077], [9.876, 9.868, 21.596], [6.227, 4.689, 19.467], [6.376, 7.341, 21.785], [2.876, 9.868, 21.594], [9.876, 5.862, 23.168], [9.875, 0.62, 23.177], [2.876, 5.863, 23.168], [1.204, 0.49, 19.927], [9.68, 4.441, 19.055], [1.127, 1.764, 23.593], [9.654, 0.533, 19.789], [6.376, 0.616, 23.175], [9.771, 6.43, 18.807], [5.823, 10.052, 16.207], [1.346, 9.807, 15.211], [4.716, 8.934, 19.928], [10.221, 2.365, 19.074], [4.545, 5.937, 19.723], [9.52, 8.261, 13.468], [9.876, 2.089, 21.782], [4.631, 9.82, 23.55], [9.498, 10.002, 18.111], [4.628, 4.567, 23.538], [3.464, 1.137, 19.042], [6.704, 8.848, 17.738], [0.505, 1.711, 16.658], [0.809, 7.443, 12.522], [9.877, 4.616, 21.581], [6.375, 2.088, 21.782], [8.125, 3.203, 22.064], [2.877, 7.342, 21.786], [8.783, 4.097, 17.279], [4.712, 2.269, 17.976], [2.876, 0.618, 23.176], [7.782, 0.944, 20.03], [1.127, 7.008, 23.597], [1.014, 6.857, 14.355], [7.314, 1.735, 12.651], [8.664, 5.941, 15.332], [2.539, 4.728, 16.431], [10.491, -0.148, 16.339], [3.795, 9.091, 17.566], [5.609, 7.545, 14.1], [9.954, 6.014, 11.996], [8.071, 8.671, 19.945], [1.431, 9.384, 12.261], [2.952, 9.976, 16.09], [9.764, 8.322, 16.433], [9.329, 0.607, 15.137], [9.837, 7.251, 14.982], [1.748, 7.94, 19.778], [9.701, 3.083, 15.642], [5.18, 2.905, 13.69], [4.971, 7.29, 17.99], [8.115, 10.001, 13.603], [5.858, 3.942, 17.502], [3.629, 4.692, 14.925], [6.453, 8.99, 12.316]]}, "notes_on_the_results": {"known_limit": "Where our DFT code holds a lanthanide's 4f shell in the core, it uses pslibrary's PAW files with an added f projector. That projector was set by agreement with VASP, so a repeat in VASP isn't wholly independent. "}, "run_times": ["melt and quench of 2 cells with the learned potential PET-MAD, 64 runs (166 atoms): 2,041 to 7,983 s each on 4 vCPUs (AMD EPYC, Intel Xeon).", "r²SCAN relaxation in our DFT code, 128 runs (166 atoms): 125 to 1,268 s each on 16 vCPUs (AMD EPYC, Intel Xeon).", "HSE06 single point in our DFT code, 4 runs (166 atoms): 578 to 921 s each on 16 vCPUs (AMD EPYC, Intel Xeon)."]}